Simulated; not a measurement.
{"formula": "SnGe3", "space_group": "P-4m2", "property": "a calculation that gave no result", "of": {"calculation": "a search for hops in a learned potential", "settings": {"ion": "Ge", "by": "vacancy"}}, "method": {"name": "a search for hops in a learned potential, for the crystal as relaxed in r²SCAN", "program": "UPET 0.3.1, and the DFT code"}, "notes": ["The remaining notes are on the crystal's structure and ground state.", "r²SCAN puts grey tin, the reference for Sn, about 0.1 eV per atom too far below white tin, the metal (against the real difference in Mehl et al., arXiv:2010.07168). So a metal's formation energy can be about 0.1 eV too high for each Sn atom, as our fit to measured intermetallics also finds, with a wide scatter. That changes its energy above the hull only where elemental Sn is a competing phase."], "caution": "The crystal's structure or ground state is in some doubt; see the notes after the results.", "structure": {"cell": {"a": 4.17, "c": 5.929}, "sites": [["Sn", "1a", 0, 0, 0], ["Ge", "1c", 0.5, 0.5, 0.5], ["Ge", "2g", 0, 0.5, 0.2675]], "relaxed_in": "r²SCAN", "starting_structure": "an ordered model of a disordered alloy, made by putting other elements into a structure from the Materials Project or the Crystallography Open Database and relaxing it with the learned potential PET-OMat"}, "ground_state": {"method": "r²SCAN", "program": "dft", "energy_above_hull_meV_per_atom": 48, "magnetic_order": "none"}, "notes_on_the_results": {"notes": ["No barrier is given for Ge by vacancies in all three directions, since the lowest path that was found between Ge's own sites needs a hop of 4.33 Å, while Sn's lie 2.62 Å from them, so that a cycle of jumps through those, which isn't tried, may be lower. So DFT had no sound path to calculate. The search ran in the learned potential PET-MAD, in a supercell of 64 atoms that repeats every 11.9 Å, with the crystal's lattice held. The vacancy and its saddles were then relaxed again in a cell of 256 atoms (20.5 Å), whose energies are given. The vacancy is lowest at Ge2. It is 0.61 eV higher at Ge1. Energies are counted from the vacancy's lowest form. The vacancy's lowest hops are one from Ge2 to Ge1, of 2.50 Å along ⟨201⟩, with its saddle at 0.79 eV; one from Ge2 to Ge2, of 4.33 Å along ⟨111⟩, at 1.86 eV; one from Ge2 to Ge2, of 4.04 Å along ⟨111⟩, at 1.88 eV; one from Ge2 to Ge2, of 4.17 Å along a, at 1.89 eV; another from Ge2 to Ge2, of 4.17 Å along a, at 2.06 eV. Of 12 candidate hops, 5 were followed to a saddle. As the potential relaxes them, without DFT, the hops that it followed to a saddle cross the crystal in all three directions at 1.86 eV, which fails a check and may be far off. That figure doesn't count as a value. Every barrier, place, length and energy here, but the perfect crystal's, comes from structures that the learned potential relaxed and DFT didn't. In the supercell the potential has 0.79 eV for the saddle that limits its own easiest path, and on the same structures, with no atom moved, a second potential, PET-OMat, has 0.46 eV.", "The remaining notes are on the crystal's structure and ground state.", "The ground state's bands, in r²SCAN, touch or overlap only slightly, and that functional can close a real gap."]}, "run_times": {"this_calculation": ["The learned potential PET-MAD, relaxations and nudged elastic bands for a vacancy's hops, then single points of the smaller cell in PET-OMat (63 atoms, at least 5 paths, minima and saddles relaxed again with 255 atoms): 3.5 min on 16 vCPUs (Intel Xeon)."]}}